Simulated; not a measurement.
{"formula": "HgZnTe2", "space_group": "P-4m2", "property": "point defect", "of": {"defect": "Hg vacancy"}, "method": {"name": "HSE06 supercell at one k-point, with the atoms held where r²SCAN+rVV10 left them after a search in PBEsol, and corrected for its size", "program": "VASP 6.6.1, with our DFT code for the band gap and the permittivities, and pydefect 0.10.1 for the correction"}, "notes": ["At a charge of 0 or above, the vacancy's holes can bond the anions around it in many ways. So further starting structures brought those anions together, or moved one towards the empty site. The most promising new structures, if any, were also relaxed in r²SCAN+rVV10, and count where it finds them clearly lower. A still lower one isn't ruled out.", "The remaining notes are on the crystal's structure and ground state.", "The ground state's two gaps alone don't show whether spin–orbit coupling has inverted the bands.", "Without spin–orbit coupling, a narrow gap in r²SCAN+rVV10 of a compound of Sb, Te, Hg or Tl can be too wide as well as too narrow.", "With spin–orbit coupling a gap in r²SCAN+rVV10 is usually too narrow, unless the bands are inverted, so it needn't be nearer the real one than the gap without."], "caution": "Some of these results are doubtful; see the notes after them.", "structure": {"cell": {"a": 4.439, "c": 6.341}, "sites": [["Hg", "1a", 0, 0, 0], ["Zn", "1c", 0.5, 0.5, 0.5], ["Te", "2g", 0, 0.5, 0.2717]], "relaxed_in": "r²SCAN+rVV10", "starting_structure": "a calculated one from the Materials Project"}, "values": {"host_band_gap_eV": 0.97, "stable_charges": [0, -2], "transition_levels": [{"charges": "0/-2", "above_valence_band_eV": 0.27, "below_conduction_band_eV": 0.7}]}, "ground_state": {"method": "r²SCAN+rVV10", "program": "our DFT code", "energy_above_hull_meV_per_atom": 11, "magnetic_order": "none"}, "notes_on_the_results": {"notes": ["Charges from +4 to −2 were calculated, in a supercell of 48 atoms whose images lie 11.8 Å apart. There, at one mean-value k-point, away from Γ, VASP relaxed 24 defect structures with PBEsol, and then, with r²SCAN+rVV10, the best at each charge that the defect held. A relaxation stops, often at its first step in the second functional, once it is predicted to gain under 4 meV more in the first or 8 meV in the second, and that gain is counted. One that runs out of steps may have up to 50 meV left. The size correction (after Kumagai and Oba) uses a static permittivity of 14.2 to 17.1 by axis. Across a direct gap of only 0.54 eV that permittivity may be too large, and so the correction too small.", "VASP then ran HSE06 on four of the defect's structures and on the perfect cell, with the atoms held. Those are the states that were stable in r²SCAN or might become so, and the hybrid hasn't tested any other charge. The valence-band top is the perfect cell's highest level, moved by r²SCAN's step from its k-point to the true top, and the gap of 1.0 eV is HSE06's by our DFT code. These values leave out spin–orbit coupling, which narrows the ground state's gap by 0.25 eV.", "As the Fermi level rises through the gap, the defect's charge goes from 0 to −2. (0/−2) lies 0.27 eV above the valence-band top and 0.70 eV below the conduction-band bottom. It takes more than one electron at once (negative U), and there the charge −1 lies 0.11 eV higher. No positive state was found to be stable in the gap (though the crossing (+2/0) lies only 0.11 eV inside the valence band).", "Counting from the valence-band top, the study from r²SCAN+rVV10's energies, in the same gap, has (0/−2) at 0.15 eV.", "At a charge of −2, its 4 nearest Te (at first 2.81 Å away) move about 0.3 Å inwards. At a charge of 0, its 4 nearest Te (at first 2.81 Å away) move by 0.3 to 0.7 Å inwards, and two Te have formed a bond of 2.87 Å.", "The remaining notes are on the crystal's structure and ground state.", "Another structure of this formula, one built by analogy in space group I-42d, lies 8 meV per atom below the crystal."], "on_the_method": {"known_error": "This sort of defect wasn't checked systematically, but donors' levels deeper than 0.1 eV were 0.3 eV from measured ones on average, and anion vacancies' 0.5 eV."}}, "run_times": {"this_property": ["Our DFT code, r²SCAN single point, 2 runs (4 atoms): 7 s (72 k-points) and 8 s (294 k-points) on 4 vCPUs (AMD EPYC).", "Our DFT code, r²SCAN single point with band energies, 2 runs (4 atoms, 245 k-points): 7 s (bands at 3 k-points) and 15 s (bands at 100 k-points) on 4 vCPUs (AMD EPYC).", "Our DFT code, HSE06 single point (4 atoms, 108 k-points): 26 s on 16 vCPUs (Intel Xeon).", "Our DFT code, r²SCAN single point with band energies (4 atoms, 245 k-points, bands at 4 k-points): 8 s on 4 vCPUs (Intel Xeon).", "Our DFT code, r²SCAN DFPT Γ-point phonons, permittivity and Born charges with their ground state (4 atoms, 294 k-points, further k-points of its own for the field's response): 88 s on 16 vCPUs (Intel Xeon).", "pydefect, finite-size charge corrections, 26 runs: 1 to 4 s each on 4 vCPUs, summing to 56 s.", "Its runs, timed or not, include those on the perfect crystal, and the semilocal search for the defect's structures."]}}